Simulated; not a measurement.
{"formula": "Re4Ge7", "space_group": "P-4c2", "property": "electric field gradients and quadrupole couplings", "method": {"name": "r²SCAN", "program": "dft", "known_error": "In our tests on 74 crystals, 83 quadrupole couplings of various elements lay typically 10% from the measured ones, and within 25% four times in five, though small ones can be far off."}, "notes": ["The gradients are for atoms at rest. Vzz is the tensor's principal value of largest size. A coupling is the size of eQVzz/h, for the isotope's tabulated quadrupole moment Q (Stone, IAEA, INDC(NDS)-0833, 2021). A site's number counts its element's sites in the structure's order. The gradients are calculated with harder PAW data than usual, which can change the gradients at elements other than Re by about a tenth.", "Spin–orbit coupling is left out, which can move the gradients at and beside Re. In our tests it moved some heavy elements' by next to nothing, and Bi's in Bi₂Se₃ by over half.", "The remaining notes are on the crystal's structure and ground state.", "A real form can lie above another if it is made at high pressure or temperature. DFT can also misrank two forms, as r²SCAN puts rutile above anatase, and hcp Co above bcc.", "In an intermetallic compound, boride, carbide or silicide of a transition metal, the gap in r²SCAN can be too wide as well as too narrow."], "caution": "Some of these results are doubtful; see the notes after them.", "structure": {"cell": {"a": 5.948, "c": 18.945}, "sites": [["Re", "2a", 0, 0, 0.25], ["Re", "2c", 0, 0, 0], ["Re", "4h", 0.5, 0.5, 0.1301], ["Re", "4i", 0, 0.5, 0.0645], ["Re", "4i", 0, 0.5, 0.3055], ["Ge", "4e", 0.3393, 0.3393, 0.25], ["Ge", "8j", 0.1494, 0.2025, 0.3872], ["Ge", "8j", 0.1521, 0.3234, 0.6823], ["Ge", "8j", 0.2358, 0.3463, 0.9625]], "relaxed_in": "r²SCAN", "starting_structure": "a calculated one from the Materials Project"}, "values": {"sites": {"Re1": {"Vzz_1e21_V_per_m2": -10.6, "asymmetry": 0.23, "Vzz_axis": "at right angles to c", "isotope": "187Re", "quadrupole_coupling_size_MHz": 496, "highest_NQR_line_MHz": 147}, "Re2": {"Vzz_1e21_V_per_m2": -3.93, "asymmetry": 0.0, "Vzz_axis": "along c", "isotope": "187Re", "quadrupole_coupling_size_MHz": 184, "highest_NQR_line_MHz": 55.3}, "Re3": {"Vzz_1e21_V_per_m2": 6.97, "asymmetry": 0.78, "Vzz_axis": "at right angles to c (towards a neighbouring Ge)", "isotope": "187Re", "quadrupole_coupling_size_MHz": 327, "highest_NQR_line_MHz": 89.7}, "Re4": {"Vzz_1e21_V_per_m2": -5.89, "asymmetry": 0.37, "Vzz_axis": "along c", "isotope": "187Re", "quadrupole_coupling_size_MHz": 276, "highest_NQR_line_MHz": 80.8}, "Re5": {"Vzz_1e21_V_per_m2": 7.47, "asymmetry": 0.68, "Vzz_axis": "at right angles to c", "isotope": "187Re", "quadrupole_coupling_size_MHz": 350, "highest_NQR_line_MHz": 97.7}, "Ge1": {"Vzz_1e21_V_per_m2": -13.7, "asymmetry": 0.12, "isotope": "73Ge", "quadrupole_coupling_size_MHz": 65.1, "highest_NQR_line_MHz": 10.8}, "Ge2": {"Vzz_1e21_V_per_m2": 16.3, "asymmetry": 0.85, "isotope": "73Ge", "quadrupole_coupling_size_MHz": 77.1, "highest_NQR_line_MHz": 12.1}, "Ge3": {"Vzz_1e21_V_per_m2": -13.4, "asymmetry": 0.4, "isotope": "73Ge", "quadrupole_coupling_size_MHz": 63.3, "highest_NQR_line_MHz": 10.4}, "Ge4": {"Vzz_1e21_V_per_m2": 23.1, "asymmetry": 0.45, "isotope": "73Ge", "quadrupole_coupling_size_MHz": 109, "highest_NQR_line_MHz": 17.9}}}, "ground_state": {"method": "r²SCAN", "program": "dft", "energy_above_hull_meV_per_atom": 70, "magnetic_order": "none"}, "notes_on_the_results": {"notes": ["By Löwdin's projections, Re1's d orbitals hold 6.32 electrons, and dxy + dx²−y² − (dxz + dyz)/2 − dz² is 0.00, with z along the axis of Vzz; Re3's d orbitals hold 6.32 electrons, and dxy + dx²−y² − (dxz + dyz)/2 − dz² is −0.05, with z along the axis of Vzz; Re5's d orbitals hold 6.33 electrons, and dxy + dx²−y² − (dxz + dyz)/2 − dz² is −0.04, with z along the axis of Vzz. These counts move charge from anions to cations, so they compare only between sites with like neighbours, and to about 0.03 electron. A positive imbalance makes Vzz more positive, but uneven p orbitals, which aren't counted, often outweigh it.", "Where the asymmetry is near 1, Vzz's sign and axis say little.", "The remaining notes are on the crystal's structure and ground state.", "Another structure of this formula, one built by analogy with a form of Re₄Si₇, in space group C2/m, lies 41 meV per atom below the crystal."]}, "run_times": {"this_property": ["r²SCAN single point with electric field gradients (44 atoms, 64 k-points, 800 eV cutoff): 4.2 min on 16 vCPUs (Intel Xeon).", "r²SCAN single point (44 atoms, 64 k-points): 1.8 min on 16 vCPUs (Intel Xeon).", "Together these used 95 vCPU-minutes."]}}